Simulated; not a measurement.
{"formula": "Ba2ScSbO6", "space_group": "Fm-3m", "property": "Raman spectrum", "method": {"name": "harmonic modes at Γ, from force constants, Born charges and Raman tensors by perturbation theory in r²SCAN, with Placzek's formula for a powder's areas at 532 nm and 300 K, off resonance", "program": "The DFT code, with our own scripts for the modes, their symmetries and their areas", "known_error": "In our tests on 40 insulators, half of 110 measured Raman lines were met within 1.4%, and nine in ten within 7%; the line of largest area was the one that is measured strongest in 8 of 10 crystals (whose spectra we took from memory), and no efficiency was set against a measured one."}, "notes": ["Strongest means of largest area. Widths aren't calculated, and a narrow line may stand taller.", "Only a few kinds of bond are examined in naming a mode's motion, so it may also stretch others.", "The values leave out spin–orbit coupling.", "The remaining notes are on the crystal's structure and ground state.", "The gap in r²SCAN is typically 20 to 30% too narrow, by our tests."], "structure": {"cell": {"a": 8.221}, "sites": [["Ba", "8c", 0.25, 0.25, 0.25], ["Sc", "4a", 0, 0, 0], ["Sb", "4b", 0.5, 0.5, 0.5], ["O", "24e", 0.257, 0, 0]], "relaxed_in": "r²SCAN", "starting_structure": "a calculated one from the Materials Cloud three-dimensional crystals database, as copied in the data set Massive Atomic Diversity"}, "values": {"lines_allowed_by_symmetry": 4, "strongest_line_cm-1": 512, "strongest_line_percent_of_area": 62, "strongest_line_efficiency_1e-9_per_cm_per_sr": 140, "total_efficiency_1e-9_per_cm_per_sr": 230, "lines": [{"frequency_cm-1": 120, "symmetry": "T2g", "area_percent_of_strongest": 2, "kinetic_energy_and_motion": "Ba 100%"}, {"frequency_cm-1": 387, "symmetry": "T2g", "area_percent_of_strongest": 5, "kinetic_energy_and_motion": "O 100%"}, {"frequency_cm-1": 512, "symmetry": "Eg", "area_percent_of_strongest": 100, "kinetic_energy_and_motion": "O 100%; stretches Sb–O and Sc–O"}, {"frequency_cm-1": 748, "symmetry": "A1g", "area_percent_of_strongest": 53, "kinetic_energy_and_motion": "O 100%; stretches Sb–O and Sc–O"}], "optical_modes_by_where_symmetry_allows_them": {"Raman": "A1g + Eg + 2T2g", "infrared": "4T1u", "neither Raman nor infrared": "T1g + T2u"}, "mean_electronic_permittivity": 4.2}, "ground_state": {"method": "r²SCAN", "program": "dft", "energy_above_hull_meV_per_atom": 0, "magnetic_order": "none"}, "notes_on_the_results": {"notes": ["A separate calculation of its harmonic spectrum, by frozen waves, found no imaginary mode at its own wavevectors."]}, "run_times": {"this_property": ["r²SCAN DFPT Γ-point phonons, permittivity and Born charges with their ground state (10 atoms, 4×4×4 k-mesh, further k-points of its own for the field's response): 37 s on 4 vCPUs (AMD EPYC).", "r²SCAN DFPT Raman tensors and χ⁽²⁾ with their ground state (10 atoms, 3×3×3 k-mesh, 4×4×4 k-mesh for the density and further k-points of its own for the field's response): 19 s on 16 vCPUs (AMD EPYC).", "Together these used 7.5 vCPU-minutes."]}}